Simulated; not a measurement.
{"property": "adsorption energy", "adsorbate": "AlH3(NMe3)", "adsorbate_name": "trihydrido(trimethylamine)aluminium", "adsorbate_formula": "C3H12AlN", "surface": "α-cristobalite SiO₂(101) with 4.9 single silanols per nm²", "series": ["Adsorption of compounds of Al on α-cristobalite SiO₂(101) with 4.9 single silanols per nm², changing the ligands", "Adsorption of AlH3(NMe3) on the metals, nitrides and oxides that meet in selective deposition, changing the surface"], "definition": "The energy of the slab with one adsorbate, less those of the relaxed clean slab and the free adsorbate, so that a negative one means binding. It has no zero-point, thermal or spin–orbit term.", "method": "Plane-wave PAW DFT, with a dipole correction and Gaussian smearing of 0.01 eV, extrapolated to none. r²SCAN+rVV10 relaxed the slabs at a cutoff of 570 eV with the Γ point. rev-vdW-DF2, RPBE-D3, HSE06-D3 and ωB97M-V are self-consistent single points on those structures, at 510 eV (570 for ωB97M-V). D3 is the dftd3 library's, with zero damping for RPBE and Becke–Johnson damping for HSE06. The free adsorbate is in a box, at Γ, relaxed from a conformer that the learned potential OrbMol chose. The DFT code's cutoffs are the middle of a smooth edge, and its single points have its search for lower electronic states. The slab's runs have no spin, and that with the adsorbate was tested for a magnetic state.", "slab": "The slab was cut from the bulk crystal, with two sheets of tetrahedra. Its lowest layers are held at the bulk's places, and their cut bonds are capped with H. Its top was annealed with the learned potential PET-MAD-S 1.6, and r²SCAN+rVV10 then chose among several forms. Its cell has 64 O, 32 Si and 16 H, and one adsorbate on one side, which is 0.61 per nm².", "search": "The learned potential PET-MAD with D3 and another learned potential proposed poses from 240 starts and 48 further moves. DFT took a few steps in 10 trials, and went on to relax 4. The search was for the whole molecule, and didn't look for its reactions, whose products may lie much lower. Starts were put in contact, so a barrier may lie between the gas and a structure here.", "known_errors": "Against 14 measured energies of small molecules on hydroxylated silica, r²SCAN+rVV10 failed our check. It missed them by 0.51 eV on average (95% of their mean), mostly binding too strongly, and changes between like cases by 0.30 eV (326%). The other methods' errors in the energies were 83% in rev-vdW-DF2, 78% in RPBE-D3, 101% in HSE06-D3 and 93% in ωB97M-V. All but one of those cases set a powder against the best site of a small patch of glass, which has deep hollows and strained Si. They leave out additions across a Si–O bond, by a rule made after the first results. On quartz, the one crystal, r²SCAN+rVV10's error was 5%. None of those adsorbates had Al. In 76 adsorptions of molecules on silicon and, less often, its oxide and nitride, mostly weak ones, the mean differences from our values corrected to CCSD(T) were 8% (0.05 eV) for r²SCAN+rVV10, 10% for rev-vdW-DF2, 12% for ωB97M-V, 15% for RPBE-D3 and 17% for HSE06-D3. In 70 random cases, two searches that were at least as thorough as this one differed by over 0.05 eV in five (by up to 1.2 eV, or about 50%), and in a sixth only one of them found a minimum with the molecule whole. So a lower structure is missed in a few per cent or more. In 25 cases, 1.3 to 2 times the area moved the energy by 0.02 eV on average (1%), and 0.19 at most. In 27 cases on nine crystalline faces, a slab half as thick again moved it by 0.01 eV on average (1%) and 0.08 at most, but on rutile TiO₂(110) the thickness moved it by up to 0.3 eV (12%).", "adsorption_energy_eV": {"r²SCAN+rVV10": -0.87, "rev-vdW-DF2": -0.82, "RPBE-D3": -0.79, "HSE06-D3": -0.94, "ωB97M-V": -0.84}, "agreement": "The 5 functionals agree on the sign. They span 0.15 eV, or 17% of r²SCAN+rVV10's value.", "log10_of_the_desorption_rate_per_s": {"about": "Only an estimate, which takes the binding energy for the barrier. Its prefactor of 1e16 per second is assumed, and could be off by two or three powers of ten. Each 0.1 eV of error in the energy is about another, and r²SCAN+rVV10 mostly binds too strongly, so the true rate is probably higher, and may lie outside the range. A reaction may come first.", "150 °C": {"r²SCAN+rVV10": 6, "range_over_the_functionals": [5, 7]}, "300 °C": {"r²SCAN+rVV10": 8, "range_over_the_functionals": [8, 9]}}, "in_r²SCAN+rVV10": {"geometry": {"about": "A bond here is a distance within 0.4 Å of the sum of two covalent radii, or 0.3 Å with H.", "binding": "No atom of it is within bonding distance of the surface, and it has no ordinary hydrogen bond.", "pair_that_comes_nearest_to_a_bond_ang": {"adsorbate H to surface H": 1.61}, "height_of_its_lowest_C_over_the_outermost_O_ang": 1.03, "its_most_changed_bonds_free_and_adsorbed_ang": {"Al–N": [[2.04, 1.995]], "Al–H": [[1.602, 1.618], [1.603, 1.587], [1.601, 1.614]]}, "largest_move_in_the_slab_but_for_H_ang": {"O": 0.32}, "shortest_distance_to_its_periodic_images_ang": 7.97}, "parts_of_the_energy_eV": {"straining_the_slab": 0.29, "straining_the_adsorbate": 0.04, "joining_the_two_in_those_shapes": -1.2}, "rVV10's_term_within_the_whole_eV": -0.26, "bader_charges_e": {"net_on_the_adsorbate's_atoms": 0.11}, "dipole_of_the_free_adsorbate_debye": 5.29, "shift_of_the_vacuum_level_on_adsorption_eV": -0.49, "other_relaxed_structures": [{"binding": "No atom of it is within bonding distance of the surface, and it has no ordinary hydrogen bond.", "energy_from_the_same_zero_eV": -0.82}, {"binding": "Its Al is bonded to 1 O of the surface.", "closest_bonds": ["adsorbate Al (which had bonds to 3 H and 1 N) to surface O (which had bonds to 1 H and 1 Si), 2.20 Å"], "energy_from_the_same_zero_eV": -0.8}], "structure": {"about": "In Å, from the slab's nearest atom, with z along the outward normal.", "cell_ang": [[12.857, 0.0, 0.0], [-2.052, 12.692, 0.0], [0.0, 0.0, 29.0]], "adsorbate": ["Al 1.97 -0.84 2.10", "H 0.99 -0.97 0.81", "H 1.29 -0.85 3.53", "H 3.28 -1.76 1.87", "C 3.72 1.22 2.98", "N 2.73 0.99 1.90", "C 1.66 2.01 1.98", "C 3.42 1.10 0.59", "H 3.21 1.14 3.95", "H 4.50 0.46 2.92", "H 4.16 2.21 2.87", "H 1.15 1.92 2.94", "H 2.10 3.01 1.90", "H 0.95 1.86 1.17", "H 3.83 2.10 0.47", "H 4.23 0.37 0.54", "H 2.71 0.91 -0.21"], "nearest_atoms_of_the_slab": ["H 0.00 0.00 0.00", "H 3.42 -2.35 0.36", "H 0.53 -2.58 -0.36", "O 5.31 3.47 -0.77", "O -0.56 0.69 -0.41", "O 3.42 -2.77 -0.52", "O 1.10 2.29 -1.78", "O 4.85 -0.87 -1.79", "O -0.28 -2.93 -0.75", "O 2.27 -1.04 -2.20", "O 3.61 2.46 -2.51", "H 6.20 3.72 -0.49", "Si 5.15 2.85 -2.26", "Si -0.18 1.30 -1.86", "Si 3.61 -1.91 -1.88", "Si 2.14 3.09 -2.74", "O 5.99 1.47 -2.39", "Si 5.89 -0.10 -2.76", "O 0.07 0.14 -2.96"]}}, "orbital_levels_from_the_vacuum_eV": {"about": "A thin slab's edges differ from a thick crystal's, and may be those of either face. An empty level within 1.2 eV of the vacuum is left out.", "r²SCAN+rVV10": {"clean_slab_over_the_whole_zone": {"highest_filled": -8.31, "lowest_empty": -1.59}, "free_adsorbate": {"highest_filled": -6.37}, "with_the_adsorbate_on_the_mesh": {"highest_filled": -7.3, "shares_of_those_on_the_adsorbate": [0.94]}}, "HSE06": {"clean_slab_over_the_whole_zone": {"highest_filled": -9.17, "lowest_empty": -1.4}, "free_adsorbate": {"highest_filled": -6.94}, "with_the_adsorbate_on_the_mesh": {"highest_filled": -7.87, "shares_of_those_on_the_adsorbate": [0.95]}}}, "runs_below": "They are those on the slab with its adsorbate, and any that ran out of memory. The references' had like inputs, and are left out with their warnings. The first steps were stopped after six on purpose, which the DFT code can call a failure.", "run_times": ["relaxations with a learned potential, and not DFT (129 atoms): 48 s on one shared H100.", "search for poses with the learned potential PET-MAD-S 1.6.0 and D3 (129 atoms): 2,344 s on 16 vCPUs (AMD EPYC).", "r²SCAN+rVV10 first steps from several poses in the DFT code, 3 runs (129 atoms): 254 to 411 s each on 8 vCPUs (AMD EPYC).", "r²SCAN+rVV10 relaxation, 4 runs (129 atoms): 112 to 281 s each on 8 vCPUs (AMD EPYC).", "run in the DFT code that needed more memory, 3 runs: 85 to 118 s each on 8 vCPUs (AMD EPYC).", "r²SCAN+rVV10 single point, 3 runs (129 atoms): 60 to 139 s each on 16 vCPUs (AMD EPYC).", "rev-vdW-DF2 and RPBE single points (129 atoms): 50 s on 8 vCPUs (AMD EPYC).", "HSE06 single point (129 atoms): 16 s on one H200.", "ωB97M-V single point (129 atoms): 27 s on one H200."]}